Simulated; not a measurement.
{"formula": "PbCrO4", "space_group": "Pnma", "property": "band gap", "method": {"name": "HSE06, without phonons or spin–orbit coupling, but for the values that name the coupling", "program": "dft", "known_error": "We have no test on chromates, and in our tests on 35 oxides of other early transition metals with wide gaps, HSE06 lay 1.0 eV above the measured edge of absorption on average."}, "notes": ["The chromate ion also absorbs light below this gap, by an excitation within the ion, so the gap is no edge of absorption.", "HSE06's band edges were sought on its k-mesh, at points where the ground state's bands lie at or near their edges, and where its own levels pointed to a narrower gap. So a place that symmetry doesn't fix is usually taken from those bands, and is only rough.", "The change that spin–orbit coupling makes to the gap is from HSE06 made self-consistent with it.", "Coordinates of k are in the reciprocal axes of the conventional cell.", "The remaining notes are on the crystal's structure and ground state.", "A real form can lie above another if it is made at high pressure or temperature. DFT can also misrank two forms, as r²SCAN puts rutile above anatase, and hcp Co above bcc."], "structure": {"cell": {"a": 8.337, "b": 5.706, "c": 7.412}, "sites": [["Pb", "4c", 0.2049, 0.25, 0.1951], ["Cr", "4c", 0.056, 0.25, 0.6766], ["O", "4c", 0.2003, 0.25, 0.5272], ["O", "4c", 0.3815, 0.25, 0.9207], ["O", "8d", 0.0721, 0.0089, 0.7997]], "relaxed_in": "r²SCAN", "starting_structure": "a calculated one from the Materials Project"}, "values": {"band_gap_eV": 2.92, "gap_type": "indirect, but nearly direct", "valence_top_at": "near k = (0, 0, 0.33)", "conduction_bottom_at": "Γ", "least_direct_gap_eV": 2.94, "least_direct_gap_at": "Γ", "band_gap_with_spin_orbit_eV": 2.82, "least_direct_gap_with_spin_orbit_eV": 2.84}, "measured": ["Measured on PbCrO4 (P21/c): band gap 2.3 eV.", "Measured on PbCrO4 (monazite, monoclinic P21/n, P21/c): band gap 2.3 eV (optical absorption).", "Measured on CrPbO4 (P21/c): optical gap 2.3 eV (at room temperature, by optical absorption, on a natural crystal)."], "ground_state": {"method": "r²SCAN", "program": "dft", "energy_above_hull_meV_per_atom": 21, "band_gap_eV": 2.07, "band_gap_with_spin_orbit_eV": 1.98, "magnetic_order": "none"}, "notes_on_the_results": {"notes": ["At their nearest, the two edges' k-points lie 0.28 Å⁻¹ apart.", "The remaining notes are on the crystal's structure and ground state.", "The crystal lies 21 meV per atom above another structure of this formula, a measured one (COD 9015975) in space group P2_1/c."]}, "run_times": {"this_property": ["HSE06 single point with band energies, 2 runs (24 atoms): 11 s (12 k-points, bands at 2 k-points) and 31 s (36 k-points, bands at 5 k-points) on 16 vCPUs.", "HSE06+SOC single point with band energies (24 atoms, 12 k-points, bands at 2 k-points): 65 s on 32 vCPUs (AMD EPYC).", "Together these used 46 vCPU-minutes."]}}